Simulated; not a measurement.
{"formula": "C14H15F6IrO", "space_group": "P-1", "property": "relaxed structure and formation energy", "method": {"name": "r²SCAN+rVV10", "program": "dft", "known_error": "On molecular and organic crystals with hydrogen in our tests, none with a Hubbard U, it put 14 formation energies 0.1 eV per atom below their measured enthalpies, and made volumes 5% too small, on average. Its competing phases and elements may have used any of our builds. Put on one zero, their energies agreed within 0.13 meV per atom in nine of ten, but about one magnetic run in fifty ended in another state."}, "notes": ["The values with spin–orbit coupling rest on a further run, with no atom moved. All the others leave it out.", "The hull is built from a list of measured and predicted phases of these elements, in the same method. Most of those were relaxed by a learned potential and then loosely by DFT, which in a few left the potential's cell as it was.", "In our tests the cohesive energies of 22 transition metals missed by 0.4 eV per atom on average, and a compound carries its elements' errors in proportion.", "The formation energy leaves out zero-point energy, which matters with so much hydrogen.", "The cohesive energy is relative to free atoms, and not to free molecules.", "An organic compound can lie far above the hull and still keep, since its bonds change only over high barriers.", "The groups are judged by their atoms' distances, and leave out bonds to metals.", "A label such as H1 counts that element's sites, in the structure's order.", "The formation energy is relative to fcc Ir, H₂ molecules, graphite, O₂ molecules and F₂ molecules.", "Our list of phases has no other structure of this formula, so none was compared.", "In a crystal of molecules, the gap in r²SCAN+rVV10 was typically 35 to 45% narrower than by G₀W₀ in our tests."], "caution": "Some of these results are doubtful; see the notes after them.", "structure": {"cell": {"a": 7.962, "b": 8.319, "c": 11.482, "alpha": 82.58, "beta": 80.6, "gamma": 74.49}, "sites": [["Ir", "2i", 0.0705, 0.0907, 0.2319], ["H", "2i", -0.0909, 0.4075, 0.4453], ["H", "2i", -0.0422, 0.5778, 0.3497], ["H", "2i", 0.0507, 0.1656, 0.908], ["H", "2i", 0.1044, 0.361, 0.8913], ["H", "2i", 0.1986, 0.8851, 1.0023], ["H", "2i", 0.1286, 0.402, 0.3857], ["H", "2i", 0.2518, 0.1805, 0.9463], ["H", "2i", 0.3093, 0.6967, 0.5797], ["H", "2i", 0.2304, 0.5396, 0.1257], ["H", "2i", 0.3466, 0.873, 0.8693], ["H", "2i", 0.3804, 0.8093, 0.6736], ["H", "2i", 0.3566, 0.6968, 0.9732], ["H", "2i", 0.4425, 0.5882, 0.6874], ["H", "2i", 0.3423, 0.3599, 0.0509], ["H", "2i", 0.3411, 0.3577, 0.2053], ["C", "2i", -0.0268, 0.3627, 0.2618], ["C", "2i", 0.0269, 0.2771, 0.0709], ["C", "2i", -0.0092, 0.9507, 0.3537], ["C", "2i", -0.0068, 0.4412, 0.3664], ["C", "2i", 0.1126, 0.2434, 0.9479], ["C", "2i", 0.1419, 0.7482, 0.874], ["C", "2i", 0.1749, 0.6937, 0.757], ["C", "2i", 0.0971, 0.3453, 0.1545], ["C", "2i", 0.2668, 0.8049, 0.9323], ["C", "2i", 0.3352, 0.6976, 0.6698], ["C", "2i", 0.2623, 0.4026, 0.1329], ["C", "2i", 0.2958, 0.9484, 0.2037], ["C", "2i", 0.3935, 0.7877, 0.2652], ["C", "2i", 0.4791, 0.1862, 0.6541], ["O", "2i", 0.0751, 0.1226, 0.5679], ["F", "2i", 0.2832, 0.7056, 0.3354], ["F", "2i", 0.352, 0.1226, 0.7183], ["F", "2i", 0.4028, 0.3322, 0.5976], ["F", "2i", 0.4193, -0.0064, 0.1162], ["F", "2i", 0.4338, 0.9181, 0.4267], ["F", "2i", 0.5056, 0.3202, 0.815]], "relaxed_in": "r²SCAN+rVV10", "before_relaxation": {"source": "a measured one from the Crystallography Open Database", "space_group": "P-1", "cell": {"a": 8.303, "b": 8.76, "c": 11.424, "alpha": 81.29, "beta": 88.96, "gamma": 75.3}, "sites": [["Ir", "2i", 0.1152, 0.0885, 0.2281], ["H", "2i", 0.0112, 0.3768, 0.4256], ["H", "2i", 0.0239, 0.5336, 0.3404], ["H", "2i", 0.0424, 0.1791, 0.9096], ["H", "2i", 0.0807, 0.3493, 0.8899], ["H", "2i", 0.1842, 0.8777, 0.9974], ["H", "2i", 0.1851, 0.3916, 0.3725], ["H", "2i", 0.2212, 0.1958, 0.9419], ["H", "2i", 0.2212, 0.7026, 0.6063], ["H", "2i", 0.2597, 0.4991, 0.0958], ["H", "2i", 0.2931, 0.865, 0.8823], ["H", "2i", 0.2942, 0.8016, 0.6874], ["H", "2i", 0.3157, 0.7156, 0.9835], ["H", "2i", 0.347, 0.6126, 0.712], ["H", "2i", 0.3528, 0.3283, 0.0661], ["H", "2i", 0.3533, 0.3642, 0.1978], ["C", "2i", 0.0315, 0.3463, 0.2517], ["C", "2i", 0.0467, 0.2696, 0.0644], ["C", "2i", 0.0501, 0.9452, 0.34], ["C", "2i", 0.066, 0.4185, 0.3569], ["C", "2i", 0.1027, 0.2464, 0.9403], ["C", "2i", 0.105, 0.7537, 0.8825], ["C", "2i", 0.1132, 0.7063, 0.768], ["C", "2i", 0.1311, 0.3306, 0.1477], ["C", "2i", 0.2361, 0.8078, 0.9416], ["C", "2i", 0.2566, 0.7057, 0.6862], ["C", "2i", 0.2882, 0.3855, 0.1248], ["C", "2i", 0.3282, 0.956, 0.2099], ["C", "2i", 0.4218, 0.792, 0.2707], ["C", "2i", 0.4497, 0.2097, 0.6348], ["O", "2i", 0.0046, 0.1342, 0.5884], ["F", "2i", 0.3172, 0.709, 0.3243], ["F", "2i", 0.3447, 0.1262, 0.6788], ["F", "2i", 0.3715, 0.3512, 0.5904], ["F", "2i", 0.4387, 0.0024, 0.1319], ["F", "2i", 0.4722, 0.8606, 0.453], ["F", "2i", 0.493, 0.2957, 0.8103]]}}, "values": {"formation_energy_eV_per_atom": -0.464, "energy_above_hull_meV_per_atom": 237, "cohesive_energy_eV_per_atom": 4.75, "band_gap_eV": 2.56, "gap_is_direct": false, "least_direct_gap_eV": 2.58, "density_g_per_cm3": 2.33, "volume_Å3_per_atom": 9.73, "magnetic_order": "none", "formation_energy_with_spin_orbit_eV_per_atom": -0.463, "band_gap_with_spin_orbit_eV": 2.56, "least_direct_gap_with_spin_orbit_eV": 2.59, "covalent_groups_of_non_metals_per_formula_unit": {"C10H15": 1, "CO": 1, "C3F6": 1}, "dimensions_of_bonding": 0, "is_polar": false, "nearest_neighbours_Å": {"H–C": 1.09, "C–O": 1.15, "C–F": 1.33, "C–C": 1.43, "Ir–C": 1.84}, "neighbours": {"Ir": "7 C (2 at 1.84 to 1.87 and 5 at 2.24 to 2.27 Å, the nearest two 95° apart)", "H1, H2, H3, H4, H5, H6, H7, H8, H9, H10, H11, H12, H13, H14 and H15": "1 C at 1.09 to 1.10 Å", "C1, C2, C6, C7 and C8": "3 C at 1.43 to 1.49 Å and 1 Ir at 2.24 to 2.27 Å", "C3": "1 O at 1.15 Å and 1 Ir at 1.84 Å (O–C–Ir 173°)", "C4, C5, C9, C10 and C11": "3 H at 1.09 to 1.10 Å and 1 C at 1.49 Å", "C12": "1 F at 1.38 Å, 1 C at 1.51 Å (F–C–C 105°) and 1 Ir at 1.87 Å", "C13": "2 F at 1.35 and 1.37 Å and 2 C at 1.51 and 1.55 Å", "C14": "3 F (1 at 1.33 and 2 at 1.34 Å) and 1 C at 1.55 Å", "O": "1 C at 1.15 Å", "F1, F2, F3, F4, F5 and F6": "1 C at 1.33 to 1.38 Å"}, "lowest_mixture_of_other_formulas": [{"formula": "C", "share_of_atoms": 0.331}, {"formula": "(H3O)(HF)3F", "space_group": "P-1", "share_of_atoms": 0.297, "formation_energy_eV_per_atom": -1.541, "structure_is_from": "the Materials Project"}, {"formula": "CH4", "space_group": "I-43m", "share_of_atoms": 0.236, "formation_energy_eV_per_atom": -0.258, "structure_is_from": "the Materials Project"}, {"formula": "HF", "space_group": "Cmc2_1", "share_of_atoms": 0.108, "formation_energy_eV_per_atom": -1.678, "structure_is_from": "our own calculations"}, {"formula": "Ir", "share_of_atoms": 0.027}], "energy_above_that_mixture_meV_per_atom": 237}, "measured": ["Measured at 208 K: a = 8.303 Å, b = 8.760 Å, c = 11.424 Å, α = 81.29°, β = 88.96° and γ = 75.30° (Bourgeois et al., Organometallics, 2006; COD 4075353). The relaxed volume is 9.3% smaller. In the measured cell, the relaxed fractional coordinates put the farthest atom 0.86 Å from its measured place. One C atom's 3 nearest F in the measured crystal lie at a mean of 1.31 Å, and in the relaxed one the same atoms lie at a mean of 1.34 Å. Either the calculation or the measurement may be at fault, since published coordinates are often much less sure than the cell."], "notes_on_the_results": {"notes": ["DFT reaches this structure both by itself and after a learned potential has taken the relaxation's first steps. No distortion of lower symmetry was looked for, except any that an order of spins or orbitals brings, so the crystal may be unstable against one.", "The crystal's relaxation moved far from the starting structure.", "Its volume ends 9% smaller than in the measured structure from which it began. The calculation leaves out thermal and zero-point expansion.", "The strongest bonds, judged by their lengths, form separate IrH₁₅C₁₄OF₆ groups, and the shortest contact between those is H–H at 2.29 Å. Between atoms other than H it is F–F at 2.77 Å.", "No moments survive from a start with parallel spins.", "The band gap is indirect, from the zone-boundary point k = (0.5, 0.5, 0) to the zone-boundary point k = (0, 0, 0.5). The least direct gap lies at a point near k = (0.04, 0.13, −0.28). Here k is in the reciprocal axes of the conventional cell."]}, "run_times": {"relaxation_and_ground_state": ["The learned potential PET-MAD, first guess at the structure, which DFT may not use (74 atoms): 67 s on 4 vCPUs (AMD EPYC).", "r²SCAN+rVV10 single point, 3 runs (74 atoms, 12 k-points): from 16 s to 35 s (spin-polarised) on 16 vCPUs (Intel Xeon), summing to 74 s.", "r²SCAN+rVV10 relaxation, 6 runs (74 atoms): from 14 s (18 k-points, 2 steps) to 1.8 min (12 k-points, 21 steps) on 16 vCPUs (Intel Xeon), summing to 4.7 min.", "r²SCAN+rVV10 single point with band energies, 2 runs (74 atoms, 18 k-points): 44 s (bands at 37 k-points) and 45 s (bands at 69 k-points) on 16 vCPUs (Intel Xeon).", "r²SCAN+rVV10+SOC single point with band energies (74 atoms, 12 k-points, bands at 14 k-points): 59 s on 16 vCPUs (Intel Xeon).", "Together these used 2.3 vCPU-hours."]}}